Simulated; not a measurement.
{"material": "amorphous Ta₀.₈Ti₀.₂O₂.₄ on GaN", "family": "amorphous insulators on GaN and silicon carbide", "design": {"channel": "GaN", "host": "Ta", "guest": "Ti", "share": 0.2, "nitrogen": 0}, "what": "one periodic stack of amorphous Ta₀.₈Ti₀.₂O₂.₄ and GaN(0001), with two interfaces", "formula": "Ga120Ta24Ti6H18N120O81", "method": "Quenched from the melt with the learned potential PET-MAD, and partly relaxed in r²SCAN with the channel's inner planes held. The barriers use this stack's line-up, HSE06 edges for the channel, and dielectric-dependent PBE0 edges for the vibrating glass. The channel is two mirrored halves, whose backs are capped with hydrogen and face each other across a gap.", "check_against_measurements": {"summary": "Barriers for holes were compared with 18 photoemission values from three groups, mostly of simple oxides on GaN. A change of insulator within one group's values was 0.63 eV off, against 1.03 eV for predicting no change, but among the metal oxides alone it was hardly better than predicting no change. Barriers for electrons failed the same check (1.6 eV off, no better than no change), and oxynitrides, the interface's own dipole and the other properties are unchecked.", "properties": {"barrier for holes": {"bar": "missed, with an error in a change of 0.63 eV, where 0.5 was allowed and predicting no change gives 1.03", "least_change_taken_as_resolved": "0.65 eV"}}, "failed": {"barrier for electrons": "an error in a change of 1.63 eV, against a bar of 0.50 and 1.60 for predicting no change"}}, "known_limit": "Against 12 measured cases on GaN and SiC, ten of this method's conduction edges were within about 0.8 eV, as often high as low. MgO's was about 3 eV too low, and that of an oxide of Al and Ti 1.5 eV too high. So a change in the barrier for electrons between insulators was no better than predicting none.", "caveats": ["By our own rule, a cell is partly crystallised if its cations' strongest Bragg peak is over half a perfect crystal's. Glassy ones have 0.15 to 0.4 of it, and some lie between.", "The hybrid's gaps of these glasses can miss those of real films by about 2 eV either way. Silica's is 9.9 eV against a measured 8.9 (Afanas'ev and Stesmans, 2000), and MgO's barriers on GaN are 2.3 eV for holes and 0.1 for electrons, against a measured 1.2 and 2.8 (Supardan and colleagues, 2019)."], "against_photoemission": "This very pair wasn't compared. In the check's Ta₂O₅ on GaN, the insulator's conduction edge over the channel's valence edge is 0.78 eV above one group's measured value, and the barrier for holes is 0.44 eV above one group's measured value. This design may miss by another amount.", "quench_ps": 13.8, "partly_crystallised": false, "strongest_bragg_peak_of_the_cations": 0.309, "barriers_ev": {"electrons": 1.264, "holes": 1.025}, "r2scan_gap_at_one_k_point_ev": 2.263, "largest_force_left_ev_angstrom": 0.473, "structure_from_learned_potential": {"lattice_angstrom": [[9.567, 5.524, 0.0], [-9.567, 5.524, 0.0], [0.0, 0.0, 47.132]], "sites_fractional": [["Ga", 0.9949, 0.4939, 0.5916], ["Ga", 0.1598, 0.8296, 0.5956], ["Ga", 0.9963, 0.9949, 0.5956], ["Ga", 0.1596, 0.3293, 0.5949], ["Ga", 0.3232, 0.6631, 0.5958], ["Ga", 0.3297, 0.1674, 0.5945], ["Ga", 0.492, 0.4978, 0.5965], ["Ga", 0.6573, 0.8274, 0.5965], ["Ga", 0.4939, 0.9987, 0.5961], ["Ga", 0.6643, 0.3322, 0.5951], ["Ga", 0.8297, 0.6625, 0.5933], ["Ga", 0.8251, 0.1608, 0.595], ["N", 0.1611, 0.6645, 0.581], ["N", 0.3278, 0.9991, 0.5822], ["N", 0.1606, 0.1636, 0.5816], ["N", 0.3262, 0.4985, 0.5817], ["N", 0.4923, 0.8308, 0.5824], ["N", 0.4984, 0.3351, 0.582], ["N", 0.6605, 0.6628, 0.5824], ["N", 0.8268, 0.9927, 0.5828], ["N", 0.6592, 0.1627, 0.5818], ["N", 0.8294, 0.4958, 0.5798], ["N", 0.9964, 0.8303, 0.5811], ["N", 0.9927, 0.3245, 0.5808], ["Ga", 0.1668, 0.6671, 0.5399], ["Ga", 0.3329, 1.0, 0.5406], ["Ga", 0.1657, 0.1662, 0.5403], ["Ga", 0.3327, 0.5001, 0.5404], ["Ga", 0.4991, 0.8331, 0.5407], ["Ga", 0.5003, 0.3343, 0.5405], ["Ga", 0.6654, 0.6661, 0.5406], ["Ga", 0.8325, 0.9985, 0.5408], ["Ga", 0.6655, 0.1661, 0.5404], ["Ga", 0.8325, 0.4993, 0.5393], ["Ga", 0.0002, 0.8332, 0.5401], ["Ga", 0.9993, 0.3316, 0.5397], ["N", 0.0, 0.5, 0.5266], ["N", 0.1667, 0.8333, 0.5266], ["N", 0.0, 0.0, 0.5266], ["N", 0.1667, 0.3333, 0.5266], ["N", 0.3333, 0.6667, 0.5266], ["N", 0.3333, 0.1667, 0.5266], ["N", 0.5, 0.5, 0.5266], ["N", 0.6667, 0.8333, 0.5266], ["N", 0.5, 0.0, 0.5266], ["N", 0.6667, 0.3333, 0.5266], ["N", 0.8333, 0.6667, 0.5266], ["N", 0.8333, 0.1667, 0.5266], ["Ga", 0.0, 0.5, 0.4851], ["Ga", 0.1667, 0.8333, 0.4851], ["Ga", 0.0, 0.0, 0.4851], ["Ga", 0.1667, 0.3333, 0.4851], ["Ga", 0.3333, 0.6667, 0.4851], ["Ga", 0.3333, 0.1667, 0.4851], ["Ga", 0.5, 0.5, 0.4851], ["Ga", 0.6667, 0.8333, 0.4851], ["Ga", 0.5, 0.0, 0.4851], ["Ga", 0.6667, 0.3333, 0.4851], ["Ga", 0.8333, 0.6667, 0.4851], ["Ga", 0.8333, 0.1667, 0.4851], ["N", 0.1667, 0.6667, 0.4715], ["N", 0.3333, 1.0, 0.4715], ["N", 0.1667, 0.1667, 0.4715], ["N", 0.3333, 0.5, 0.4715], ["N", 0.5, 0.8333, 0.4715], ["N", 0.5, 0.3333, 0.4715], ["N", 0.6667, 0.6667, 0.4715], ["N", 0.8333, 1.0, 0.4715], ["N", 0.6667, 0.1667, 0.4715], ["N", 0.8333, 0.5, 0.4715], ["N", 0.0, 0.8333, 0.4715], ["N", 1.0, 0.3333, 0.4715], ["Ga", 0.1667, 0.6667, 0.43], ["Ga", 0.3333, 1.0, 0.43], ["Ga", 0.1667, 0.1667, 0.43], ["Ga", 0.3333, 0.5, 0.43], ["Ga", 0.5, 0.8333, 0.43], ["Ga", 0.5, 0.3333, 0.43], ["Ga", 0.6667, 0.6667, 0.43], ["Ga", 0.8333, 1.0, 0.43], ["Ga", 0.6667, 0.1667, 0.43], ["Ga", 0.8333, 0.5, 0.43], ["Ga", 0.0, 0.8333, 0.43], ["Ga", 1.0, 0.3333, 0.43], ["N", 0.0, 0.5, 0.4164], ["N", 0.1667, 0.8333, 0.4164], ["N", 0.0, 0.0, 0.4164], ["N", 0.1667, 0.3333, 0.4164], ["N", 0.3333, 0.6667, 0.4164], ["N", 0.3333, 0.1667, 0.4164], ["N", 0.5, 0.5, 0.4164], ["N", 0.6667, 0.8333, 0.4164], ["N", 0.5, 0.0, 0.4164], ["N", 0.6667, 0.3333, 0.4164], ["N", 0.8333, 0.6667, 0.4164], ["N", 0.8333, 0.1667, 0.4164], ["Ga", 0.0, 0.5, 0.3749], ["Ga", 0.1667, 0.8333, 0.3749], ["Ga", 0.0, 0.0, 0.3749], ["Ga", 0.1667, 0.3333, 0.3749], ["Ga", 0.3333, 0.6667, 0.3749], ["Ga", 0.3333, 0.1667, 0.3749], ["Ga", 0.5, 0.5, 0.3749], ["Ga", 0.6667, 0.8333, 0.3749], ["Ga", 0.5, 0.0, 0.3749], ["Ga", 0.6667, 0.3333, 0.3749], ["Ga", 0.8333, 0.6667, 0.3749], ["Ga", 0.8333, 0.1667, 0.3749], ["N", 0.1667, 0.6667, 0.3613], ["N", 0.3333, 1.0, 0.3613], ["N", 0.1667, 0.1667, 0.3613], ["N", 0.3333, 0.5, 0.3613], ["N", 0.5, 0.8333, 0.3613], ["N", 0.5, 0.3333, 0.3613], ["N", 0.6667, 0.6667, 0.3613], ["N", 0.8333, 1.0, 0.3613], ["N", 0.6667, 0.1667, 0.3613], ["N", 0.8333, 0.5, 0.3613], ["N", 0.0, 0.8333, 0.3613], ["N", 1.0, 0.3333, 0.3613], ["H", 0.3333, 1.0, 0.3397], ["H", 0.1667, 0.1667, 0.3397], ["H", 0.3333, 0.5, 0.3397], ["H", 0.5, 0.8333, 0.3397], ["H", 0.6667, 0.6667, 0.3397], ["H", 0.6667, 0.1667, 0.3397], ["H", 0.8333, 0.5, 0.3397], ["H", 0.0, 0.8333, 0.3397], ["H", 1.0, 0.3333, 0.3397], ["Ga", 0.0078, 0.5071, 0.0019], ["Ga", 0.1708, 0.8399, 0.0028], ["Ga", 0.0039, 0.0059, 0.0022], ["Ga", 0.1719, 0.3431, 0.9972], ["Ga", 0.3417, 0.6735, 0.0029], ["Ga", 0.3369, 0.1718, 0.9997], ["Ga", 0.5055, 0.5039, 0.0019], ["Ga", 0.6693, 0.8406, 0.0014], ["Ga", 0.5048, 0.0113, 0.9997], ["Ga", 0.672, 0.3375, 0.0004], ["Ga", 0.8376, 0.675, 0.0016], ["Ga", 0.8426, 0.1737, 0.9979], ["N", 0.1732, 0.673, 0.0144], ["N", 0.3383, 0.0076, 0.0147], ["N", 0.1725, 0.1775, 0.0132], ["N", 0.3376, 0.5026, 0.0143], ["N", 0.5041, 0.8447, 0.0143], ["N", 0.5048, 0.3362, 0.0134], ["N", 0.6708, 0.673, 0.0145], ["N", 0.8364, 0.0061, 0.0136], ["N", 0.6772, 0.1739, 0.0132], ["N", 0.8384, 0.5059, 0.0138], ["N", 0.0022, 0.838, 0.0152], ["N", 0.0057, 0.3396, 0.0134], ["Ga", 0.1674, 0.6673, 0.0557], ["Ga", 0.3348, 0.0016, 0.0554], ["Ga", 0.1683, 0.1693, 0.0546], ["Ga", 0.3328, 0.4988, 0.0553], ["Ga", 0.5007, 0.8356, 0.0554], ["Ga", 0.5004, 0.333, 0.0551], ["Ga", 0.6673, 0.6676, 0.0556], ["Ga", 0.8337, 0.0013, 0.055], ["Ga", 0.6688, 0.1675, 0.0546], ["Ga", 0.8338, 0.5004, 0.0552], ["Ga", 1.0, 0.8338, 0.0559], ["Ga", 0.0008, 0.3332, 0.0547], ["N", 0.0, 0.5, 0.0687], ["N", 0.1667, 0.8333, 0.0687], ["N", 0.0, 0.0, 0.0687], ["N", 0.1667, 0.3333, 0.0687], ["N", 0.3333, 0.6667, 0.0687], ["N", 0.3333, 0.1667, 0.0687], ["N", 0.5, 0.5, 0.0687], ["N", 0.6667, 0.8333, 0.0687], ["N", 0.5, 0.0, 0.0687], ["N", 0.6667, 0.3333, 0.0687], ["N", 0.8333, 0.6667, 0.0687], ["N", 0.8333, 0.1667, 0.0687], ["Ga", 0.0, 0.5, 0.1102], ["Ga", 0.1667, 0.8333, 0.1102], ["Ga", 0.0, 0.0, 0.1102], ["Ga", 0.1667, 0.3333, 0.1102], ["Ga", 0.3333, 0.6667, 0.1102], ["Ga", 0.3333, 0.1667, 0.1102], ["Ga", 0.5, 0.5, 0.1102], ["Ga", 0.6667, 0.8333, 0.1102], ["Ga", 0.5, 0.0, 0.1102], ["Ga", 0.6667, 0.3333, 0.1102], ["Ga", 0.8333, 0.6667, 0.1102], ["Ga", 0.8333, 0.1667, 0.1102], ["N", 0.1667, 0.6667, 0.1238], ["N", 0.3333, 1.0, 0.1238], ["N", 0.1667, 0.1667, 0.1238], ["N", 0.3333, 0.5, 0.1238], ["N", 0.5, 0.8333, 0.1238], ["N", 0.5, 0.3333, 0.1238], ["N", 0.6667, 0.6667, 0.1238], ["N", 0.8333, 1.0, 0.1238], ["N", 0.6667, 0.1667, 0.1238], ["N", 0.8333, 0.5, 0.1238], ["N", 0.0, 0.8333, 0.1238], ["N", 1.0, 0.3333, 0.1238], ["Ga", 0.1667, 0.6667, 0.1653], ["Ga", 0.3333, 1.0, 0.1653], ["Ga", 0.1667, 0.1667, 0.1653], ["Ga", 0.3333, 0.5, 0.1653], ["Ga", 0.5, 0.8333, 0.1653], ["Ga", 0.5, 0.3333, 0.1653], ["Ga", 0.6667, 0.6667, 0.1653], ["Ga", 0.8333, 1.0, 0.1653], ["Ga", 0.6667, 0.1667, 0.1653], ["Ga", 0.8333, 0.5, 0.1653], ["Ga", 0.0, 0.8333, 0.1653], ["Ga", 1.0, 0.3333, 0.1653], ["N", 0.0, 0.5, 0.1789], ["N", 0.1667, 0.8333, 0.1789], ["N", 0.0, 0.0, 0.1789], ["N", 0.1667, 0.3333, 0.1789], ["N", 0.3333, 0.6667, 0.1789], ["N", 0.3333, 0.1667, 0.1789], ["N", 0.5, 0.5, 0.1789], ["N", 0.6667, 0.8333, 0.1789], ["N", 0.5, 0.0, 0.1789], ["N", 0.6667, 0.3333, 0.1789], ["N", 0.8333, 0.6667, 0.1789], ["N", 0.8333, 0.1667, 0.1789], ["Ga", 0.0, 0.5, 0.2204], ["Ga", 0.1667, 0.8333, 0.2204], ["Ga", 0.0, 0.0, 0.2204], ["Ga", 0.1667, 0.3333, 0.2204], ["Ga", 0.3333, 0.6667, 0.2204], ["Ga", 0.3333, 0.1667, 0.2204], ["Ga", 0.5, 0.5, 0.2204], ["Ga", 0.6667, 0.8333, 0.2204], ["Ga", 0.5, 0.0, 0.2204], ["Ga", 0.6667, 0.3333, 0.2204], ["Ga", 0.8333, 0.6667, 0.2204], ["Ga", 0.8333, 0.1667, 0.2204], ["N", 0.1667, 0.6667, 0.234], ["N", 0.3333, 1.0, 0.234], ["N", 0.1667, 0.1667, 0.234], ["N", 0.3333, 0.5, 0.234], ["N", 0.5, 0.8333, 0.234], ["N", 0.5, 0.3333, 0.234], ["N", 0.6667, 0.6667, 0.234], ["N", 0.8333, 1.0, 0.234], ["N", 0.6667, 0.1667, 0.234], ["N", 0.8333, 0.5, 0.234], ["N", 0.0, 0.8333, 0.234], ["N", 1.0, 0.3333, 0.234], ["H", 0.3333, 1.0, 0.2556], ["H", 0.1667, 0.1667, 0.2556], ["H", 0.3333, 0.5, 0.2556], ["H", 0.5, 0.8333, 0.2556], ["H", 0.6667, 0.6667, 0.2556], ["H", 0.6667, 0.1667, 0.2556], ["H", 0.8333, 0.5, 0.2556], ["H", 0.0, 0.8333, 0.2556], ["H", 1.0, 0.3333, 0.2556], ["O", 0.0891, 0.2151, 0.8034], ["Ta", 0.5769, 0.9503, 0.8374], ["O", 0.9751, 0.293, 0.6786], ["O", 0.6445, 0.329, 0.7795], ["O", 0.5223, 0.5222, 0.9627], ["O", 0.6562, 0.22, 0.9133], ["O", 0.1955, 0.971, 0.8671], ["O", 0.4689, 0.9841, 0.6357], ["O", 0.0266, 0.0148, 0.964], ["O", 0.352, 0.2318, 0.7881], ["O", 0.5784, 0.6428, 0.6891], ["Ta", 0.1641, 0.0028, 0.9433], ["O", 0.9266, 0.4078, 0.8609], ["Ti", 0.9349, 0.6334, 0.7064], ["O", 0.8958, 0.8032, 0.7755], ["O", 0.9207, 0.5805, 0.7796], ["Ta", 0.8525, 0.5214, 0.9451], ["O", 0.0012, 0.6763, 0.8279], ["O", 0.815, 0.6689, 0.8626], ["O", 0.0353, 0.5647, 0.6803], ["O", 0.103, 0.6926, 0.8768], ["O", 0.7668, 0.0459, 0.8173], ["Ta", 0.9277, 0.5796, 0.8625], ["O", 0.0858, 0.7427, 0.7271], ["O", 0.9763, 0.7807, 0.6801], ["O", 0.9928, 0.9571, 0.7178], ["O", 0.4307, 0.8927, 0.7391], ["Ta", 0.899, 0.1527, 0.7898], ["O", 0.6906, 0.8955, 0.7353], ["O", 0.0707, 0.8855, 0.9117], ["Ta", 0.8446, 0.8625, 0.7409], ["O", 0.5186, 0.0734, 0.963], ["O", 0.0606, 0.4154, 0.915], ["O", 0.3769, 0.2484, 0.8438], ["O", 0.5385, 0.5394, 0.8683], ["O", 0.4472, 0.4974, 0.6353], ["O", 0.5592, 0.1659, 0.7358], ["O", 0.604, 0.7969, 0.8486], ["O", 0.1701, 0.8679, 0.9649], ["O", 0.9895, 0.4716, 0.6308], ["Ta", 0.7769, 0.2556, 0.8823], ["O", 0.6056, 0.7862, 0.6345], ["O", 0.9478, 0.3476, 0.7874], ["O", 0.7875, 0.6739, 0.7249], ["O", 0.176, 0.8217, 0.6344], ["Ta", 0.2681, 0.9033, 0.733], ["O", 0.9157, 0.0357, 0.7649], ["O", 0.298, 0.6599, 0.6364], ["O", 0.335, 0.1684, 0.9599], ["O", 0.6566, 0.1277, 0.8568], ["Ta", 0.2115, 0.1577, 0.8176], ["Ta", 0.1059, 0.4591, 0.6612], ["O", 0.1158, 0.1524, 0.8542], ["Ti", 0.8187, 0.1241, 0.6694], ["Ta", 0.4747, 0.2517, 0.7569], ["O", 0.8648, 0.5323, 0.9067], ["Ta", 0.3051, 0.3106, 0.6589], ["O", 0.0166, 0.5336, 0.9617], ["O", 0.6795, 0.0877, 0.6956], ["O", 0.4243, 0.779, 0.6803], ["O", 0.8739, 0.1786, 0.8998], ["Ta", 0.833, 0.4003, 0.7665], ["O", 0.3569, 0.6588, 0.9643], ["O", 0.7953, 0.1341, 0.6333], ["Ta", 0.5124, 0.3604, 0.8706], ["O", 0.1558, 0.3365, 0.6345], ["O", 0.3006, 0.0797, 0.742], ["O", 0.1972, 0.8356, 0.7734], ["O", 0.3364, 0.2076, 0.6324], ["O", 0.4578, 0.3677, 0.6836], ["O", 0.1163, 0.9669, 0.8114], ["O", 0.6915, 0.3866, 0.8653], ["O", 0.8457, 0.6679, 0.9619], ["O", 0.2362, 0.7339, 0.9207], ["Ta", 0.5246, 0.6631, 0.9423], ["O", 0.1685, 0.1478, 0.6787], ["O", 0.2906, 0.9244, 0.6914], ["O", 0.8702, 0.4535, 0.7294], ["O", 0.7596, 0.1539, 0.7603], ["O", 0.6372, 0.8232, 0.9632], ["Ti", 0.4994, 0.1714, 0.9351], ["O", 0.4151, 0.8914, 0.8682], ["Ta", 0.3264, 0.8523, 0.6574], ["Ti", 0.007, 0.2392, 0.9313], ["O", 0.8415, 0.64, 0.6314], ["O", 0.8491, 0.9805, 0.6766], ["O", 0.4677, 0.3005, 0.9072], ["O", 0.6572, 0.7177, 0.9121], ["O", 0.6982, 0.3516, 0.6335], ["Ta", 0.6942, 0.7323, 0.873], ["O", 0.2802, 0.4839, 0.6769], ["O", 0.367, 0.5776, 0.9153], ["O", 0.8845, 0.1877, 0.9596], ["O", 0.0107, 0.9759, 0.6339], ["O", 0.7554, 0.4997, 0.6845], ["Ta", 0.0584, 0.0189, 0.8823], ["O", 0.1628, 0.3739, 0.9585], ["O", 0.3429, 0.0199, 0.9176], ["O", 0.4747, 0.9278, 0.8079], ["O", 0.865, 0.9159, 0.8772], ["Ta", 0.262, 0.8685, 0.8887], ["Ti", 0.6113, 0.5092, 0.7029], ["Ta", 0.4731, 0.6613, 0.6597], ["O", 0.6905, 0.3669, 0.9607], ["Ta", 0.0329, 0.776, 0.7928], ["O", 0.5229, 0.4131, 0.7371], ["Ti", 0.8387, 0.5006, 0.6492], ["Ta", 0.2106, 0.5641, 0.9337], ["O", 0.1016, 0.136, 0.9151], ["Ta", 0.009, 0.9626, 0.6731], ["Ta", 0.6254, 0.0318, 0.7328]]}, "structure_after_r2scan": {"lattice_angstrom": [[9.567, 5.524, 0.0], [-9.567, 5.524, 0.0], [0.0, 0.0, 47.132]], "sites_fractional": [["Ga", 0.9959, 0.4926, 0.5927], ["Ga", 0.1607, 0.8271, 0.5958], ["Ga", 0.9976, 0.9922, 0.596], ["Ga", 0.161, 0.327, 0.5951], ["Ga", 0.324, 0.6597, 0.5958], ["Ga", 0.3297, 0.1649, 0.5941], ["Ga", 0.4926, 0.4951, 0.5962], ["Ga", 0.6576, 0.8246, 0.5965], ["Ga", 0.4933, 0.9953, 0.5964], ["Ga", 0.6624, 0.3286, 0.5939], ["Ga", 0.8291, 0.6606, 0.5932], ["Ga", 0.8259, 0.1591, 0.5951], ["N", 0.1616, 0.6617, 0.5811], ["N", 0.3282, 0.9967, 0.5822], ["N", 0.1604, 0.1612, 0.5815], ["N", 0.3271, 0.496, 0.5816], ["N", 0.4926, 0.8282, 0.5825], ["N", 0.4976, 0.3327, 0.5814], ["N", 0.6604, 0.6606, 0.582], ["N", 0.8279, 0.9908, 0.5831], ["N", 0.6593, 0.1592, 0.5817], ["N", 0.8305, 0.4938, 0.58], ["N", 0.997, 0.8276, 0.5812], ["N", 0.9937, 0.3239, 0.5812], ["Ga", 0.1666, 0.6666, 0.5401], ["Ga", 0.3329, 0.9995, 0.5407], ["Ga", 0.1655, 0.166, 0.5403], ["Ga", 0.3327, 0.4999, 0.5405], ["Ga", 0.499, 0.8328, 0.5409], ["Ga", 0.5, 0.3341, 0.5402], ["Ga", 0.6653, 0.6658, 0.5406], ["Ga", 0.8327, 0.9983, 0.5411], ["Ga", 0.6654, 0.1654, 0.5404], ["Ga", 0.8332, 0.4994, 0.5394], ["Ga", 0.0003, 0.833, 0.5402], ["Ga", 0.9994, 0.3318, 0.54], ["N", 0.0, 0.5, 0.5266], ["N", 0.1667, 0.8333, 0.5266], ["N", 0.0, 0.0, 0.5266], ["N", 0.1667, 0.3333, 0.5266], ["N", 0.3333, 0.6667, 0.5266], ["N", 0.3333, 0.1667, 0.5266], ["N", 0.5, 0.5, 0.5266], ["N", 0.6667, 0.8333, 0.5266], ["N", 0.5, 0.0, 0.5266], ["N", 0.6667, 0.3333, 0.5266], ["N", 0.8333, 0.6667, 0.5266], ["N", 0.8333, 0.1667, 0.5266], ["Ga", 0.0, 0.5, 0.4851], ["Ga", 0.1667, 0.8333, 0.4851], ["Ga", 0.0, 0.0, 0.4851], ["Ga", 0.1667, 0.3333, 0.4851], ["Ga", 0.3333, 0.6667, 0.4851], ["Ga", 0.3333, 0.1667, 0.4851], ["Ga", 0.5, 0.5, 0.4851], ["Ga", 0.6667, 0.8333, 0.4851], ["Ga", 0.5, 0.0, 0.4851], ["Ga", 0.6667, 0.3333, 0.4851], ["Ga", 0.8333, 0.6667, 0.4851], ["Ga", 0.8333, 0.1667, 0.4851], ["N", 0.1667, 0.6667, 0.4715], ["N", 0.3333, 1.0, 0.4715], ["N", 0.1667, 0.1667, 0.4715], ["N", 0.3333, 0.5, 0.4715], ["N", 0.5, 0.8333, 0.4715], ["N", 0.5, 0.3333, 0.4715], ["N", 0.6667, 0.6667, 0.4715], ["N", 0.8333, 1.0, 0.4715], ["N", 0.6667, 0.1667, 0.4715], ["N", 0.8333, 0.5, 0.4715], ["N", 0.0, 0.8333, 0.4715], ["N", 1.0, 0.3333, 0.4715], ["Ga", 0.1667, 0.6667, 0.43], ["Ga", 0.3333, 1.0, 0.43], ["Ga", 0.1667, 0.1667, 0.43], ["Ga", 0.3333, 0.5, 0.43], ["Ga", 0.5, 0.8333, 0.43], ["Ga", 0.5, 0.3333, 0.43], ["Ga", 0.6667, 0.6667, 0.43], ["Ga", 0.8333, 1.0, 0.43], ["Ga", 0.6667, 0.1667, 0.43], ["Ga", 0.8333, 0.5, 0.43], ["Ga", 0.0, 0.8333, 0.43], ["Ga", 1.0, 0.3333, 0.43], ["N", 0.0, 0.5, 0.4164], ["N", 0.1667, 0.8333, 0.4164], ["N", 0.0, 0.0, 0.4164], ["N", 0.1667, 0.3333, 0.4164], ["N", 0.3333, 0.6667, 0.4164], ["N", 0.3333, 0.1667, 0.4164], ["N", 0.5, 0.5, 0.4164], ["N", 0.6667, 0.8333, 0.4164], ["N", 0.5, 0.0, 0.4164], ["N", 0.6667, 0.3333, 0.4164], ["N", 0.8333, 0.6667, 0.4164], ["N", 0.8333, 0.1667, 0.4164], ["Ga", 0.0, 0.5, 0.3749], ["Ga", 0.1667, 0.8333, 0.3749], ["Ga", 0.0, 0.0, 0.3749], ["Ga", 0.1667, 0.3333, 0.3749], ["Ga", 0.3333, 0.6667, 0.3749], ["Ga", 0.3333, 0.1667, 0.3749], ["Ga", 0.5, 0.5, 0.3749], ["Ga", 0.6667, 0.8333, 0.3749], ["Ga", 0.5, 0.0, 0.3749], ["Ga", 0.6667, 0.3333, 0.3749], ["Ga", 0.8333, 0.6667, 0.3749], ["Ga", 0.8333, 0.1667, 0.3749], ["N", 0.1667, 0.6667, 0.3613], ["N", 0.3333, 1.0, 0.3613], ["N", 0.1667, 0.1667, 0.3613], ["N", 0.3333, 0.5, 0.3613], ["N", 0.5, 0.8333, 0.3613], ["N", 0.5, 0.3333, 0.3613], ["N", 0.6667, 0.6667, 0.3613], ["N", 0.8333, 1.0, 0.3613], ["N", 0.6667, 0.1667, 0.3613], ["N", 0.8333, 0.5, 0.3613], ["N", 0.0, 0.8333, 0.3613], ["N", 1.0, 0.3333, 0.3613], ["H", 0.3333, 1.0, 0.3397], ["H", 0.1667, 0.1667, 0.3397], ["H", 0.3333, 0.5, 0.3397], ["H", 0.5, 0.8333, 0.3397], ["H", 0.6667, 0.6667, 0.3397], ["H", 0.6667, 0.1667, 0.3397], ["H", 0.8333, 0.5, 0.3397], ["H", 0.0, 0.8333, 0.3397], ["H", 1.0, 0.3333, 0.3397], ["Ga", 0.0041, 0.5043, 0.0004], ["Ga", 0.1689, 0.839, 0.0022], ["Ga", 0.0049, 0.0067, 0.0002], ["Ga", 0.1729, 0.342, 0.9994], ["Ga", 0.3389, 0.6724, 0.0018], ["Ga", 0.3388, 0.1717, 0.0008], ["Ga", 0.5048, 0.5039, 0.0008], ["Ga", 0.6676, 0.8373, 0.0008], ["Ga", 0.5061, 0.0082, 0.9985], ["Ga", 0.6686, 0.3366, 0.0007], ["Ga", 0.8352, 0.6683, 0.9996], ["Ga", 0.8416, 0.1711, 0.9986], ["N", 0.1697, 0.6709, 0.0135], ["N", 0.3394, 0.0056, 0.0141], ["N", 0.1731, 0.1747, 0.0136], ["N", 0.3388, 0.5048, 0.0142], ["N", 0.5024, 0.8418, 0.0139], ["N", 0.5035, 0.3376, 0.0141], ["N", 0.6709, 0.6709, 0.0137], ["N", 0.8363, 0.0028, 0.0132], ["N", 0.6752, 0.1722, 0.0129], ["N", 0.837, 0.5023, 0.0139], ["N", 0.9989, 0.8366, 0.0138], ["N", 0.0051, 0.3392, 0.0135], ["Ga", 0.1668, 0.6668, 0.0553], ["Ga", 0.3351, 0.0011, 0.0552], ["Ga", 0.1677, 0.1681, 0.0549], ["Ga", 0.3336, 0.4998, 0.0553], ["Ga", 0.5004, 0.8352, 0.0552], ["Ga", 0.5003, 0.3339, 0.0554], ["Ga", 0.6676, 0.6673, 0.055], ["Ga", 0.8338, 0.0006, 0.0548], ["Ga", 0.6681, 0.1671, 0.0545], ["Ga", 0.8338, 0.5003, 0.0551], ["Ga", 0.9989, 0.8336, 0.0551], ["Ga", 0.0004, 0.3338, 0.0548], ["N", 0.0, 0.5, 0.0687], ["N", 0.1667, 0.8333, 0.0687], ["N", 0.0, 0.0, 0.0687], ["N", 0.1667, 0.3333, 0.0687], ["N", 0.3333, 0.6667, 0.0687], ["N", 0.3333, 0.1667, 0.0687], ["N", 0.5, 0.5, 0.0687], ["N", 0.6667, 0.8333, 0.0687], ["N", 0.5, 0.0, 0.0687], ["N", 0.6667, 0.3333, 0.0687], ["N", 0.8333, 0.6667, 0.0687], ["N", 0.8333, 0.1667, 0.0687], ["Ga", 0.0, 0.5, 0.1102], ["Ga", 0.1667, 0.8333, 0.1102], ["Ga", 0.0, 0.0, 0.1102], ["Ga", 0.1667, 0.3333, 0.1102], ["Ga", 0.3333, 0.6667, 0.1102], ["Ga", 0.3333, 0.1667, 0.1102], ["Ga", 0.5, 0.5, 0.1102], ["Ga", 0.6667, 0.8333, 0.1102], ["Ga", 0.5, 0.0, 0.1102], ["Ga", 0.6667, 0.3333, 0.1102], ["Ga", 0.8333, 0.6667, 0.1102], ["Ga", 0.8333, 0.1667, 0.1102], ["N", 0.1667, 0.6667, 0.1238], ["N", 0.3333, 1.0, 0.1238], ["N", 0.1667, 0.1667, 0.1238], ["N", 0.3333, 0.5, 0.1238], ["N", 0.5, 0.8333, 0.1238], ["N", 0.5, 0.3333, 0.1238], ["N", 0.6667, 0.6667, 0.1238], ["N", 0.8333, 1.0, 0.1238], ["N", 0.6667, 0.1667, 0.1238], ["N", 0.8333, 0.5, 0.1238], ["N", 0.0, 0.8333, 0.1238], ["N", 1.0, 0.3333, 0.1238], ["Ga", 0.1667, 0.6667, 0.1653], ["Ga", 0.3333, 1.0, 0.1653], ["Ga", 0.1667, 0.1667, 0.1653], ["Ga", 0.3333, 0.5, 0.1653], ["Ga", 0.5, 0.8333, 0.1653], ["Ga", 0.5, 0.3333, 0.1653], ["Ga", 0.6667, 0.6667, 0.1653], ["Ga", 0.8333, 1.0, 0.1653], ["Ga", 0.6667, 0.1667, 0.1653], ["Ga", 0.8333, 0.5, 0.1653], ["Ga", 0.0, 0.8333, 0.1653], ["Ga", 1.0, 0.3333, 0.1653], ["N", 0.0, 0.5, 0.1789], ["N", 0.1667, 0.8333, 0.1789], ["N", 0.0, 0.0, 0.1789], ["N", 0.1667, 0.3333, 0.1789], ["N", 0.3333, 0.6667, 0.1789], ["N", 0.3333, 0.1667, 0.1789], ["N", 0.5, 0.5, 0.1789], ["N", 0.6667, 0.8333, 0.1789], ["N", 0.5, 0.0, 0.1789], ["N", 0.6667, 0.3333, 0.1789], ["N", 0.8333, 0.6667, 0.1789], ["N", 0.8333, 0.1667, 0.1789], ["Ga", 0.0, 0.5, 0.2204], ["Ga", 0.1667, 0.8333, 0.2204], ["Ga", 0.0, 0.0, 0.2204], ["Ga", 0.1667, 0.3333, 0.2204], ["Ga", 0.3333, 0.6667, 0.2204], ["Ga", 0.3333, 0.1667, 0.2204], ["Ga", 0.5, 0.5, 0.2204], ["Ga", 0.6667, 0.8333, 0.2204], ["Ga", 0.5, 0.0, 0.2204], ["Ga", 0.6667, 0.3333, 0.2204], ["Ga", 0.8333, 0.6667, 0.2204], ["Ga", 0.8333, 0.1667, 0.2204], ["N", 0.1667, 0.6667, 0.234], ["N", 0.3333, 1.0, 0.234], ["N", 0.1667, 0.1667, 0.234], ["N", 0.3333, 0.5, 0.234], ["N", 0.5, 0.8333, 0.234], ["N", 0.5, 0.3333, 0.234], ["N", 0.6667, 0.6667, 0.234], ["N", 0.8333, 1.0, 0.234], ["N", 0.6667, 0.1667, 0.234], ["N", 0.8333, 0.5, 0.234], ["N", 0.0, 0.8333, 0.234], ["N", 1.0, 0.3333, 0.234], ["H", 0.3333, 1.0, 0.2556], ["H", 0.1667, 0.1667, 0.2556], ["H", 0.3333, 0.5, 0.2556], ["H", 0.5, 0.8333, 0.2556], ["H", 0.6667, 0.6667, 0.2556], ["H", 0.6667, 0.1667, 0.2556], ["H", 0.8333, 0.5, 0.2556], ["H", 0.0, 0.8333, 0.2556], ["H", 1.0, 0.3333, 0.2556], ["O", 0.1001, 0.1707, 0.8006], ["Ta", 0.603, 0.9828, 0.8445], ["O", 0.9819, 0.2961, 0.6784], ["O", 0.6746, 0.3299, 0.7785], ["O", 0.5106, 0.5188, 0.9614], ["O", 0.772, 0.2954, 0.9212], ["O", 0.2002, 0.9965, 0.8665], ["O", 0.467, 0.9731, 0.6357], ["O", 0.0466, 0.0487, 0.9619], ["O", 0.3678, 0.2056, 0.7913], ["O", 0.5884, 0.6307, 0.6885], ["Ta", 0.1783, 0.0083, 0.9405], ["O", 0.9439, 0.4111, 0.8666], ["Ti", 0.9477, 0.6261, 0.7069], ["O", 0.9231, 0.7779, 0.7726], ["O", 0.9631, 0.5596, 0.7755], ["Ta", 0.8361, 0.4893, 0.9408], ["O", 0.9845, 0.6337, 0.8247], ["O", 0.8142, 0.6744, 0.8575], ["O", 0.0741, 0.58, 0.6825], ["O", 0.0985, 0.7151, 0.8719], ["O", 0.791, 0.0679, 0.8231], ["Ta", 0.9136, 0.5726, 0.8605], ["O", 0.0902, 0.7455, 0.7279], ["O", 0.9772, 0.7702, 0.6802], ["O", 0.9868, 0.9493, 0.7182], ["O", 0.4435, 0.877, 0.7373], ["Ta", 0.9106, 0.1318, 0.792], ["O", 0.6967, 0.8769, 0.7324], ["O", 0.0716, 0.8948, 0.9104], ["Ta", 0.8457, 0.8408, 0.7416], ["O", 0.5282, 0.0575, 0.9605], ["O", 0.0534, 0.3866, 0.9164], ["O", 0.3906, 0.2417, 0.8455], ["O", 0.5468, 0.5314, 0.8695], ["O", 0.4518, 0.4911, 0.6349], ["O", 0.5711, 0.1502, 0.7381], ["O", 0.6051, 0.8067, 0.8493], ["O", 0.162, 0.8689, 0.9646], ["O", 0.9883, 0.4729, 0.6323], ["Ta", 0.8633, 0.2618, 0.8919], ["O", 0.6092, 0.7792, 0.6343], ["O", 0.9742, 0.3255, 0.7842], ["O", 0.7898, 0.6537, 0.7249], ["O", 0.1775, 0.8135, 0.6342], ["Ta", 0.2824, 0.8948, 0.7339], ["O", 0.8762, 0.9728, 0.7725], ["O", 0.298, 0.6478, 0.6362], ["O", 0.3562, 0.1731, 0.9608], ["O", 0.7014, 0.1317, 0.8724], ["Ta", 0.222, 0.125, 0.8201], ["Ta", 0.1174, 0.4624, 0.6615], ["O", 0.1152, 0.156, 0.8528], ["Ti", 0.8286, 0.1246, 0.6694], ["Ta", 0.4931, 0.2402, 0.7596], ["O", 0.868, 0.5616, 0.9054], ["Ta", 0.3091, 0.3043, 0.6592], ["O", 0.0053, 0.5163, 0.9597], ["O", 0.6869, 0.0805, 0.6952], ["O", 0.4306, 0.7712, 0.6795], ["O", 0.9383, 0.1407, 0.9019], ["Ta", 0.8555, 0.3782, 0.7637], ["O", 0.343, 0.659, 0.9627], ["O", 0.8003, 0.1368, 0.6335], ["Ta", 0.5365, 0.3587, 0.8689], ["O", 0.1598, 0.3318, 0.6344], ["O", 0.3152, 0.0694, 0.7432], ["O", 0.2244, 0.8164, 0.7732], ["O", 0.3369, 0.2031, 0.6318], ["O", 0.4651, 0.3579, 0.6829], ["O", 0.1348, 0.9361, 0.8119], ["O", 0.71, 0.406, 0.8552], ["O", 0.8295, 0.6324, 0.9612], ["O", 0.2143, 0.7179, 0.9171], ["Ta", 0.515, 0.6612, 0.9412], ["O", 0.1723, 0.1403, 0.6787], ["O", 0.2951, 0.9146, 0.6917], ["O", 0.8833, 0.4366, 0.7266], ["O", 0.7771, 0.136, 0.7595], ["O", 0.6288, 0.8184, 0.9629], ["Ti", 0.5064, 0.1798, 0.9393], ["O", 0.4159, 0.9079, 0.8695], ["Ta", 0.3259, 0.8409, 0.6578], ["Ti", 0.0367, 0.2148, 0.9392], ["O", 0.8306, 0.6334, 0.6312], ["O", 0.8584, 0.9797, 0.6746], ["O", 0.5255, 0.2899, 0.906], ["O", 0.6461, 0.7188, 0.911], ["O", 0.6874, 0.3434, 0.6323], ["Ta", 0.6937, 0.7331, 0.8719], ["O", 0.2891, 0.4756, 0.6766], ["O", 0.3542, 0.5694, 0.9148], ["O", 0.89, 0.174, 0.9611], ["O", 0.0187, 0.9687, 0.6338], ["O", 0.7625, 0.4881, 0.6844], ["Ta", 0.0561, 0.0418, 0.8838], ["O", 0.1734, 0.3667, 0.9604], ["O", 0.3418, 0.0213, 0.9186], ["O", 0.5208, 0.0084, 0.8159], ["O", 0.8669, 0.9094, 0.8766], ["Ta", 0.2519, 0.876, 0.8867], ["Ti", 0.6169, 0.4941, 0.7035], ["Ta", 0.4816, 0.6533, 0.6601], ["O", 0.6577, 0.348, 0.9611], ["Ta", 0.0522, 0.7498, 0.7909], ["O", 0.5277, 0.3924, 0.7376], ["Ti", 0.8274, 0.4906, 0.6478], ["Ta", 0.1978, 0.5587, 0.9324], ["O", 0.1625, 0.1587, 0.9164], ["Ta", 0.0141, 0.9544, 0.6732], ["Ta", 0.6375, 0.017, 0.7322]]}, "definitions": "The barrier for holes is the channel's valence edge less the insulator's, and that for electrons is the insulator's conduction edge less the channel's. By our own rule, the glass's valence edge passes over one filled level for every 20 anions, which in oxides usually puts it 0.2 to 0.7 eV under the highest, and with nitrogen can put it further. Its conduction edge passes over up to as many empty levels that are spread over fewer than ten atoms.", "run_times": ["r²SCAN and HSE06 on the channel's crystal (4 atoms): 11 s on 16 vCPUs (Intel Xeon).", "melt, quench and vibrations of the glass with PET-MAD, 6 runs (102 atoms): 1,696 to 1,771 s each on 4 vCPUs (AMD EPYC).", "r²SCAN relaxation of the glass in the DFT code, 6 runs (102 atoms): 335 to 1,285 s each on 16 vCPUs (AMD EPYC, Intel Xeon).", "levels of the glass in the DFT code, once with HSE06 and twice with dielectric-dependent PBE0, 6 runs (102 atoms): 290 to 463 s each on 16 vCPUs (AMD EPYC, Intel Xeon).", "melt and quench of the insulator on the channel with PET-MAD, 10 runs (279 atoms): 1,245 to 2,553 s each on 16 vCPUs (AMD EPYC).", "r²SCAN relaxation of the stack in the DFT code, 10 runs (369 atoms): 307 to 922 s each on 16 vCPUs (AMD EPYC, Intel Xeon)."]}